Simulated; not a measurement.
{"formula": "BaZrSi3O9", "space_group": "P-6c2", "property": "relaxed structure and formation energy", "method": {"name": "r²SCAN", "program": "dft", "known_error": "On oxides and halides in our tests, it missed measured formation enthalpies by 0.07 eV per atom and volumes by 1% on average. Its competing phases and elements may have used any of our builds. Put on one zero, their energies agreed within 0.13 meV per atom in nine of ten, but about one magnetic run in fifty ended in another state."}, "notes": ["A learned potential took the relaxation's first steps, and DFT finished it. No distortion of lower symmetry was looked for, except any that an order of spins or orbitals brings, so the crystal may be unstable against one.", "The hull is built from a list of measured and predicted phases of these elements, in the same method. Most of those were relaxed by a learned potential and then loosely by DFT, which in a few left the potential's cell as it was.", "In our tests the cohesive energies of 22 transition metals missed by 0.4 eV per atom on average, and a compound carries its elements' errors in proportion.", "A label such as O1 counts that element's sites, in the structure's order.", "The formation energy is relative to bcc Ba, ω-Zr (lower in r²SCAN than its usual form), diamond Si and O₂ molecules.", "Our list of phases has no other structure of this formula, so none was compared.", "The relaxed crystal is itself among the listed phases, one from the Materials Project.", "The gap in r²SCAN is typically 20 to 30% too narrow, by our tests."], "structure": {"cell": {"a": 6.785, "c": 10.059}, "sites": [["Ba", "2a", 0, 0, 0], ["Zr", "2c", "1/3", "2/3", 0], ["Si", "6k", 0.4436, 0.054, 0.25], ["O", "6k", 0.4213, 0.2842, 0.25], ["O", "12l", 0.0857, 0.4061, 0.117]], "relaxed_in": "r²SCAN", "before_relaxation": {"source": "a calculated one from the Materials Project", "space_group": "P-6c2", "cell": {"a": 6.87, "c": 10.205}, "sites": [["Ba", "2a", 0, 0, 0], ["Zr", "2c", "1/3", "2/3", 0], ["Si", "6k", 0.4464, 0.055, 0.25], ["O", "6k", 0.4214, 0.2826, 0.25], ["O", "12l", 0.0843, 0.409, 0.1172]]}}, "values": {"formation_energy_eV_per_atom": -3.291, "energy_above_hull_meV_per_atom": 0, "cohesive_energy_eV_per_atom": 6.67, "band_gap_eV": 5.38, "gap_is_direct": false, "least_direct_gap_eV": 5.41, "density_g_per_cm3": 3.78, "volume_Å3_per_atom": 14.32, "magnetic_order": "none", "dimensions_of_bonding": 3, "is_polar": false, "nearest_neighbours_Å": {"Si–O": 1.61, "Zr–O": 2.09, "Ba–O": 2.78}, "neighbours": {"Ba": "6 O at 2.78 Å [6 more O at 3.56 Å]", "Zr": "6 O at 2.09 Å [ZrO₆ octahedron]", "Si": "4 O (2 at 1.61 and 2 at 1.64 Å) [SiO₄ tetrahedron]", "O1": "2 Si at 1.64 Å (133° apart)", "O2": "1 Si at 1.61 Å, 1 Zr at 2.09 Å (Si–O–Zr 136°) and 1 Ba at 2.78 Å"}, "shortest_distances_of_other_pairs_Å": {"Si–Si": 3.01, "Zr–Si": 3.44, "Ba–Si": 3.8, "Ba–Zr": 3.92}, "lowest_mixture_of_other_formulas": [{"formula": "BaSi2O5", "space_group": "Pnma", "share_of_atoms": 0.571, "formation_energy_eV_per_atom": -3.175, "structure_is_from": "the Materials Project"}, {"formula": "ZrSiO4", "space_group": "I4_1/amd", "share_of_atoms": 0.429, "formation_energy_eV_per_atom": -3.422, "structure_is_from": "the Materials Project"}], "energy_above_that_mixture_meV_per_atom": -10}, "measured": ["Measured: density 3.85 g/cm³ (benitoite structure, X-ray density, X-ray powder diffraction).", "Measured: density 3.85 g/cm³ (bazirite, synthetic).", "Measured: density 3.82 g/cm³ (bazirite)."], "notes_on_the_results": {"notes": ["Through its 6 O, Ba shares edges with 3 Zr, and corners with 6 Si. Through its 6 O, Zr shares edges with 3 Ba, and corners with 6 Si. Through its 4 O, Si shares corners with 2 Ba, 2 Zr and 2 Si (Si–O–Si 133°).", "No moments survive from a start with parallel spins.", "The band gap is indirect, from K to Γ. The least direct gap lies at K."]}, "run_times": {"relaxation_and_ground_state": ["The learned potential PET-MAD, first guess at the structure, which DFT may not use (28 atoms): 12 s on 4 vCPUs (Intel Xeon).", "r²SCAN single point, 2 runs (28 atoms): 28 s (144 k-points) and 2.1 min (48 k-points, spin-polarised) on 4 vCPUs (AMD EPYC).", "r²SCAN relaxation (28 atoms, 48 k-points, 4 steps): 13 s on 16 vCPUs (AMD EPYC).", "r²SCAN single point with band energies (28 atoms, 48 k-points, bands at 22 k-points): 10 s on 16 vCPUs (AMD EPYC).", "r²SCAN single point with band energies (28 atoms, 48 k-points, bands at 12 k-points): 16 s on 4 vCPUs (AMD EPYC 9R45).", "Together these used 18 vCPU-minutes."]}}